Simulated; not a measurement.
{"formula": "TlCaYCl6", "space_group": "P-31c", "property": "refractive index and optical absorption", "method": {"name": "r²SCAN with spin–orbit coupling, by independent particles, with the shift that would give HSE06's gap without the coupling, and without excitons, local fields or phonons", "program": "dft", "known_error": "In our tests it missed 15 measured gaps of compounds of Tl, Pb or Bi by 0.4 eV on average, mostly too low, and eight refractive indices were 4% too high."}, "notes": ["Each transition is smeared by 0.1 eV, which limits how well an onset is placed.", "In our tests on five halides of Tl or Pb, HSE06's gap with the coupling was 0.4 to 1.0 eV narrower than the measured one.", "The remaining notes are on the crystal's structure and ground state.", "The gap of a halide in r²SCAN+rVV10 is typically 25 to 35% too narrow, by our tests.", "With spin–orbit coupling a gap in r²SCAN+rVV10 is usually too narrow, so it needn't be nearer the real one than the gap without."], "structure": {"cell": {"a": 7.049, "c": 13.016}, "sites": [["Tl", "2b", 0, 0, 0], ["Ca", "2c", "1/3", "2/3", 0.25], ["Y", "2d", "2/3", "1/3", 0.25], ["Cl", "12i", 0.0091, 0.3795, 0.6339]], "relaxed_in": "r²SCAN+rVV10", "starting_structure": "a calculated one from the Alexandria database"}, "values": {"refractive_index_at_long_wavelengths": 1.75, "electronic_permittivity": 3.06, "refractive_index_at_589_nm": 1.78, "refractive_index_at_589_nm_by_polarisation": {"across c": 1.79, "along c": 1.78}, "birefringence_at_long_wavelengths": 0.011, "birefringence_at_589_nm": 0.01, "abbe_number": 31, "onset_of_direct_absorption_at_1_per_μm_eV": 5.19, "onset_above_band_gap_eV": 0.09, "onset_of_direct_absorption_at_10_per_μm_eV": 5.45, "direct_absorption_at_589_nm_per_μm": 0, "efficiency_of_an_ideal_solar_cell_0.5_μm_thick_by_direct_absorption_percent": 0.0}, "ground_state": {"method": "r²SCAN+rVV10", "program": "dft", "energy_above_hull_meV_per_atom": 33, "magnetic_order": "none"}, "notes_on_the_results": {"notes": ["Every transition is moved up by 0.68 eV, which without the coupling would make the least direct gap 5.53 eV, as in HSE06. The coupling narrows r²SCAN's least direct gap by 0.39 eV, to 4.45 eV, which the shift makes 5.13 eV. It narrows r²SCAN's band gap by 0.21 eV, and the same change turns the 5.32 eV in HSE06 into 5.10 eV.", "The polarisations' onsets lie close together: their spread, from where one reaches 1 per μm to where all do, is 0.01 eV.", "Up to 12 eV, the mean ε₂, smoothed by 0.1 eV, has 5 peaks, of which the lowest in energy and the most prominent are 2.1 at 5.7 eV, 4.7 at 7.1 eV, 3.5 at 8.3 eV and 3.4 at 9.4 eV.", "Without the coupling, by the same functional and shift, absorption would reach 1 per μm at 5.57 eV, which is 0.25 eV above its band gap of 5.32 eV; the index at 589 nm would be 1.77; the Abbe number would be 32.9; a film's efficiency would be 0.0%."]}, "run_times": {"this_property": ["r²SCAN single point, 2 runs (18 atoms): 10 s (32 k-points) and 15 s (75 k-points) on 4 vCPUs.", "r²SCAN single point with band energies (18 atoms, 32 k-points, bands at 25 k-points): 7 s on 16 vCPUs (AMD EPYC).", "r²SCAN single point with band energies (18 atoms, 32 k-points, bands at 9 k-points): 12 s on 4 vCPUs (Intel Xeon).", "HSE06 single point with band energies (18 atoms, 12 k-points, bands at 4 k-points): 28 s on 16 vCPUs (AMD EPYC).", "r²SCAN+SOC single point with band energies (18 atoms, 32 k-points, with a search for the band edges over many further k-points): 15 s on 16 vCPUs (AMD EPYC).", "r²SCAN+SOC single point with independent-particle optics (18 atoms, 48 k-points, 1,296-point k-mesh for the optics, 388 bands): 9.9 min on 16 vCPUs (AMD EPYC).", "r²SCAN single point with independent-particle optics (18 atoms, 48 k-points, 1,296-point k-mesh for the optics, 194 bands): 69 s on 16 vCPUs (AMD EPYC).", "r²SCAN single point with independent-particle optics (18 atoms, 48 k-points, 194 bands, k·p interpolation between the k-points): 1.7 min on 4 vCPUs (Intel Xeon).", "Together these used 3.3 vCPU-hours."]}}